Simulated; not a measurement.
{"formula": "SrEu2(AsO4)2", "space_group": "R-3m", "property": "relaxed structure and formation energy", "method": {"name": "r²SCAN", "program": "dft", "known_error": "On oxides and halides in our tests, it missed measured formation enthalpies by 0.07 eV per atom and volumes by 1% on average. Its competing phases and elements may have used any of our builds. Put on one zero, their energies agreed within 0.13 meV per atom in nine of ten, but about one magnetic run in fifty ended in another state."}, "notes": ["A learned potential took the relaxation's first steps, and DFT finished it. No distortion of lower symmetry was looked for, except any that an order of spins or orbitals brings, so the crystal may be unstable against one.", "The hull is built from a list of measured and predicted phases of these elements, in the same method. Most of those were relaxed by a learned potential and then loosely by DFT, which in a few left the potential's cell as it was.", "A label such as O1 counts that element's sites, in the structure's order.", "Our list of phases has no other structure of this formula, so none was compared.", "r²SCAN can make the volume of a compound of divalent Eu 5% too small.", "r²SCAN can choose the wrong magnetic order, or give one to a crystal that really has none."], "caution": "Some of these results are doubtful; see the notes after them.", "values": {"formation_energy_eV_per_atom": -2.475, "energy_above_hull_meV_per_atom": 52, "cohesive_energy_eV_per_atom": 5.14, "band_gap_eV": 0.33, "gap_is_direct": false, "least_direct_gap_eV": 0.35, "density_g_per_cm3": 6.18, "volume_Å3_per_atom": 13.84, "magnetic_order": "ferromagnetic", "kind_of_order_is_decided_in_this_method": false, "net_moment_μB_per_formula_unit": 14.0, "dimensions_of_bonding": 3, "is_polar": false, "nearest_neighbours_Å": {"As–O": 1.68, "Eu–O": 2.4, "Sr–O": 2.6}, "neighbours": {"Sr": "12 O (6 at 2.60 and 6 at 3.23 Å) [distorted SrO₁₂ icosahedron]", "Eu": "10 O (1 at 2.40, 3 at 2.60 and 6 at 2.85 Å)", "As": "4 O (1 at 1.68 and 3 at 1.69 Å) [AsO₄ tetrahedron]", "O1": "1 As at 1.68 Å, 1 Eu at 2.40 Å and 3 Sr at 3.23 Å", "O2": "1 As at 1.69 Å, 1 Sr at 2.60 Å and 3 Eu (1 at 2.60 and 2 at 2.85 Å)"}, "shortest_distances_of_other_pairs_Å": {"Eu–Eu": 3.52, "Sr–As": 3.54}, "lowest_mixture_of_other_formulas": [{"formula": "Eu2O(AsO4)", "space_group": "C2/c", "share_of_atoms": 0.352, "formation_energy_eV_per_atom": -2.647, "structure_is_by_analogy": true}, {"formula": "Sr3(AsO4)2", "space_group": "R-3m", "share_of_atoms": 0.333, "formation_energy_eV_per_atom": -2.519, "structure_is_from": "the Materials Project"}, {"formula": "Eu2As2O7", "space_group": "P1", "share_of_atoms": 0.161, "formation_energy_eV_per_atom": -2.333, "structure_is_by_analogy": true}, {"formula": "Eu5As4O12", "space_group": "P-1", "share_of_atoms": 0.154, "formation_energy_eV_per_atom": -2.471, "structure_is_from": "our own calculations"}], "energy_above_that_mixture_meV_per_atom": 52}, "structure": {"cell": {"a": 5.581, "c": 20.019}, "sites": [["Sr", "3a", 0, 0, 0], ["Eu", "6c", 0, 0, 0.2023], ["As", "6c", 0, 0, 0.4061], ["O", "6c", 0, 0, 0.3222], ["O", "18h", 0.1652, 0.8348, 0.5656]], "relaxed_in": "r²SCAN", "before_relaxation": {"source": "a calculated one, made by putting other elements into a structure from the Materials Project or the Crystallography Open Database and relaxing it with the learned potential PET-OMat", "space_group": "R-3m", "cell": {"a": 5.671, "c": 20.091}, "sites": [["Sr", "3a", 0, 0, 0], ["Eu", "6c", 0, 0, 0.2027], ["As", "6c", 0, 0, 0.4064], ["O", "6c", 0, 0, 0.3212], ["O", "18h", 0.1664, 0.8336, 0.5652]]}}, "notes_on_the_results": {"notes": ["Through its 12 O, Sr shares faces with 8 Eu, and edges with 6 Sr and 6 As. Through its 10 O, Eu shares faces with 4 Sr and 3 Eu, edges with 3 As, and corners with 6 Eu and 4 As. Through its 4 O, As shares edges with 3 Sr and 3 Eu, and corners with 4 Eu.", "The formation energy is relative to fcc Sr (ferromagnetic in r²SCAN, unlike the real metal; the moments lower that metal by about 8 meV per Sr atom), distorted bcc Eu (antiferromagnetic in r²SCAN), black As (not its usual form) and O₂ molecules.", "The relaxed crystal is itself among the listed phases, one from OQMD.", "Going by its formulas, the lowest mixture of competing phases holds more trivalent Eu than the crystal does. r²SCAN binds that ion too weakly, and so puts the crystal too low against that mixture.", "The magnetic order is undecided, since the lowest states are too close to rank with confidence.", "The gap depends on the order: in r²SCAN and on the same k-points, another state, with opposed spins and no net moment, has a gap that is 0.11 eV wider.", "The band gap is indirect, from the zone-boundary point k = (0, 0.5, 1) to Γ. Both edges of the gap belong to the majority spin. The least direct gap within one spin lies at Γ. r²SCAN puts europium's filled 4f states too high, so the real gap may be much wider than r²SCAN's. Here k is in the reciprocal axes of the conventional cell."]}, "run_times": {"relaxation_and_ground_state": ["The learned potential PET-OMat, first guess at the structure, which DFT may not use (13 atoms): 13 s on 4 vCPUs (AMD EPYC).", "r²SCAN single point, 7 runs (13 atoms, spin-polarised): from 15 s (128 k-points, light settings) to 39 s (242 k-points) on 4 vCPUs (Intel Xeon), summing to 3.2 min.", "r²SCAN single point, 8 runs (spin-polarised): from 8 s (26 atoms, 64 k-points, light settings) to 68 s (52 atoms, 64 k-points, light settings) on 16 vCPUs (Intel Xeon), summing to 3.1 min.", "r²SCAN relaxation (13 atoms, 100 k-points, spin-polarised, 7 steps): 17 s on 16 vCPUs (Intel Xeon).", "r²SCAN single point with band energies, 2 runs (13 atoms, 242 k-points, spin-polarised): 11 s (bands at 14 k-points) and 15 s (bands at 91 k-points) on 16 vCPUs (Intel Xeon).", "Together these used 74 vCPU-minutes."]}}